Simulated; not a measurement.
{"formula": "C6H8MnO4", "space_group": "C2/c", "property": "refractive index and optical absorption", "method": {"name": "r²SCAN+rVV10 by independent particles, moved to HSE06's gap, without excitons, local fields, phonons or spin–orbit coupling", "program": "dft", "known_error": "We have no test on magnets, and in our tests on 54 other crystals with direct gaps over 1.2 eV, it missed the refractive index measured below the gap by 3% on average."}, "notes": ["In a magnet one shift for all transitions is crude, and those within an ion's own shell, which colour many such crystals, are missing.", "The onsets share the error of HSE06's gap. We have no test on such salts of divalent manganese, and in our tests on ten ionic halides without moments, to which it gave 4 to 6 eV, HSE06 was 1.1 to 2.6 eV narrower than the measured band gap.", "Coordinates of k are in the reciprocal axes of the conventional cell.", "The remaining notes are on the crystal's structure and ground state.", "Without a U, the gap in r²SCAN+rVV10 of a compound with moments on an open d shell can be several times too narrow.", "r²SCAN+rVV10 can choose the wrong magnetic order, or give one to a crystal that really has none."], "values": {"refractive_index_at_long_wavelengths": 1.59, "electronic_permittivity": 2.54, "refractive_index_at_589_nm": 1.61, "refractive_index_at_589_nm_by_polarisation": {"nearly perpendicular to the bc plane": 1.56, "along b": 1.61, "at 4° from c": 1.66}, "birefringence_at_long_wavelengths": 0.094, "birefringence_at_589_nm": 0.1, "abbe_number": 54, "onset_of_direct_absorption_at_1_per_μm_eV": 5.14, "onset_above_band_gap_eV": 0.08, "onset_of_direct_absorption_at_10_per_μm_eV": 5.61, "direct_absorption_at_589_nm_per_μm": 0, "efficiency_of_an_ideal_solar_cell_0.5_μm_thick_by_direct_absorption_percent": 0.0}, "structure": {"cell": {"a": 13.629, "b": 11.492, "c": 4.813, "beta": 108.81}, "sites": [["Mn", "4e", 0, 0.0762, 0.25], ["H", "8f", 0.0836, 0.3465, 0.1452], ["H", "8f", 0.1204, 0.3968, 0.8443], ["H", "8f", 0.2029, 0.4196, 0.2097], ["H", "8f", 0.2296, 0.2041, 0.2738], ["C", "8f", 0.1271, 0.1589, 0.8539], ["C", "8f", 0.149, 0.3585, 0.0635], ["C", "8f", 0.2032, 0.2425, 0.0546], ["O", "8f", 0.0987, 0.0708, 0.9711], ["O", "8f", 0.0957, 0.1801, 0.5837]], "relaxed_in": "r²SCAN+rVV10", "starting_structure": "a measured one from the Crystallography Open Database"}, "ground_state": {"method": "r²SCAN+rVV10", "program": "dft", "energy_above_hull_meV_per_atom": 103, "magnetic_order": "antiferromagnetic"}, "notes_on_the_results": {"notes": ["Every transition is moved up by 1.88 eV, which makes the least direct gap 5.14 eV, as in HSE06. The band gap in HSE06 is 5.06 eV, and without phonons nothing is absorbed between the two.", "The transition across r²SCAN+rVV10's least direct gap, at the zone-boundary point k = (0.5, 0.5, 0), is forbidden or nearly so: its Kane energy 2|p|²/m is under 0.01 eV. No transition at that point up to 3.0 eV higher has a mean Kane energy of 1 eV.", "Some polarisation reaches 1 per μm at 5.14 eV, and at 5.36 eV all of them do, a spread of 0.22 eV. The first polarisation lies at 22° from a and the last at 48° from c, 83° apart.", "Up to 12 eV, the mean ε₂, smoothed, has peaks of 0.53 at 6.7 eV, 1.8 at 8.6 eV and 1.9 at 10.2 eV."]}, "run_times": {"this_property": ["HSE06 single point with band energies (38 atoms, 18 k-points, bands at 7 k-points, spin-polarised): 1.7 min on 16 vCPUs (AMD EPYC).", "r²SCAN+rVV10 single point with independent-particle optics, 2 runs (38 atoms, 112 k-points, spin-polarised): 1.7 min (1 k-point for the optics, 63 empty bands) and 14 min (99 empty bands) on 16 vCPUs (AMD EPYC).", "Together these used 4.5 vCPU-hours."]}}